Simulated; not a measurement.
{"formula": "WTe2", "space_group": "Pmn2_1", "property": "a calculation that gave no result", "of": {"calculation": "a core-hole calculation", "settings": {"element": "W"}}, "method": {"name": "a core-hole calculation, for the crystal as relaxed in r²SCAN+rVV10", "program": "VASP 6.6.1"}, "caution": "The crystal's structure or ground state is in some doubt; see the notes after the results.", "structure": {"cell": {"a": 3.5, "b": 6.278, "c": 14.379}, "sites": [["W", "2a", 0, 0.0565, 0], ["W", "2a", 0, 0.5882, 0.4852], ["Te", "2a", 0, 0.1921, 0.3914], ["Te", "2a", 0, 0.3144, 0.8481], ["Te", "2a", 0, 0.6603, 0.0938], ["Te", "2a", 0, 0.8453, 0.6372]], "relaxed_in": "r²SCAN+rVV10", "starting_structure": "a calculated one from the Materials Project"}, "ground_state": {"method": "r²SCAN+rVV10", "program": "our DFT code", "energy_above_hull_meV_per_atom": 0, "magnetic_order": "none"}, "notes_on_the_results": {"notes": ["The electrons did not reach self-consistency.", "The remaining notes are on the crystal's structure and ground state.", "The ground state's bands, in r²SCAN+rVV10, touch or overlap only slightly, and that functional can close a real gap."]}, "run_times": {"this_calculation": ["VASP, r²SCAN ground state with its core levels (12 atoms, 294 k-points): 1.8 min on 16 vCPUs (AMD EPYC).", "VASP, r²SCAN ΔSCF core-level binding energy from a ground state and a core-hole run, with its SCF unconverged (48 atoms, 32 k-points): 1.9 h on 16 vCPUs (AMD EPYC).", "Together these used 31 vCPU-hours."]}}